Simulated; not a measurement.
{"fragment": "Ti(cyclo[CCHCHCHCH])", "formula": "TiC5H4", "covered_by": "Ti(Cp)*, 4 in the cell, or 2.2 a nm²", "abbreviations": {"Cp": "cyclopentadienyl, C5H5"}, "face": "C54-TiSi₂(111)", "about": "Part of a network of reactions for the thermal atomic layer deposition of TiSi2 on itself. The slab was cut from the crystal at rev-vdW-DF2's lattice (a = 4.805, b = 8.267, c = 8.541 Å), and is 6.9 Å thick, with its lowest 42% of atoms held and Si outermost. In rev-vdW-DF2 it had the lowest surface energy of 26 endings of 9 low-index faces that aren't polar, each in its smallest cell, at chemical potentials midway between those of the film's equilibria with its two neighbouring solids. In rev-vdW-DF2's tests of this slab with Cl, CO and an adatom, a finer k-mesh than the energies' moved an energy of adsorption by up to 0.01 eV (1.1%), a wider cell (where the site was the same) by 0.006 eV (0.5%), and more held layers by 0.04 eV (3.5%), where the percentages are of those energies' mean size. The film is taken to be this form of the crystal, though it may grow in another, or be amorphous.", "method": "Plane-wave PAW DFT in our DFT code. rev-vdW-DF2 made the structures and vibrations, from starts that learned potentials proposed, and r²SCAN+rVV10, optB88-vdW and RPBE are single points on those structures. optB88-vdW is close kin to rev-vdW-DF2, so their agreement shows little. RPBE has no dispersion, so it binds large fragments too weakly, to the slab and to each other. A star marks what is adsorbed. Energies are electronic, with no zero-point energy unless they say so. PET-MAD ran with D3 dispersion. The slab is Ti32Si64, with its lowest 40 atoms held, in a cell of 1.82 nm² by 25 Å, with a dipole correction. Its k-mesh is 2×2 shifted for structures and 2×2 shifted for energies, which are extrapolated from a Gaussian smearing of 0.2 eV. Each energy had a search for lower electronic states. rev-vdW-DF2's also tested for a magnet, and the other methods have spin only where it found one. In a bond or a structure the slab's atoms are marked (s) and the layer's (l), and z is from the slab's highest atom under the layer alone. Atoms count as bonded within 1.22 times the sum of their covalent radii plus 0.1 Å, and hollows of different stacking aren't told apart. Wavenumbers are with the slab held still, so by the reduced mass the stretch of a bond to one of its atoms is too low, by up to about half where that atom is much the lighter. The layer is held still too, so the stretch of a heavy atom's bond to one of its light atoms can be several times too low. The layer's copies are spectators, and whatever the equation names is added to them. Every structure has that same count, which stay whole on the slab but are arranged anew, and its energy is taken against the layer alone, as its own search arranged it, which needn't be the lowest way. What is added can squeeze the spectators into the rest of a small cell, which can cost more than on a wide face at this coverage. Only a metal atom that is added, bare or in a complex, may bond to spectators, and not if one of its ligands is their like. Any other bond to one counts as another species, and so as another step. Whether such a layer would form, or last at a process's temperature, isn't tested here.", "the_layer_alone_in_rev-vdW-DF2": {"copies_by_their_bonds": {"Ti to 4 Si and 1 Ti": 4}}, "known_errors": ["Against 9 binding energies of H, O and small molecules on Ru, Rh and Ir, derived from measurements, the mean absolute error was 0.33 eV (29% of the mean size) in rev-vdW-DF2, 0.49 (43%) in r²SCAN+rVV10, 0.33 (29%) in optB88-vdW and 0.29 (25%) in RPBE. In rev-vdW-DF2, all of them were too strong. RPBE's error is mostly that of NH₃ and two alkanes, which it binds too weakly or not at all. In rev-vdW-DF2, 7 differences between them of over 0.2 eV (0.61 on average) were 25% off, and 100% had the right sign. So rev-vdW-DF2 missed our pass mark (0.2 eV and 25%, with differences under 50% off and 85% right in sign). Trends between faces are barely tested. No measured case had a halogen, a precursor or a large ligand, or was on Mo or a compound.", "In all 26 whole reactions that were checked against tabulated enthalpies (of metal halides, carbonyls and RuO₄), all four methods put the way from the gaseous precursor to the film too far uphill, by a mean 1.6 to 1.9 eV a molecule (47% to 57% of the mean size). Their spread doesn't show this error, and how it's shared among the steps is unknown.", "That check is of clean faces. Among spectators only two values were checked, water's binding among O on Ru and CO's barrier to burning among O on Rh (with 0.44 of a layer, against the measured 0.5), and the mean absolute error was 0.18 eV (20% of the mean size) in rev-vdW-DF2, 0.33 (37%) in r²SCAN+rVV10, 0.18 (21%) in optB88-vdW and 0.27 (30%) in RPBE. These are too few for a pass.", "A lower arrangement may exist. A fragment that is no step's reactant has seldom had such a start.", "Of 161 random states and tops on covered faces, a search twice as long from another seed found one lower by over 0.1 eV for 29 (18%), by 1.12 eV at most, and only a higher one for 25. It found one for 1 of the 2 that had none.", "In 14 random cases with no spin in the narrower cells, VASP's r²SCAN+rVV10 gave the saddles' heights over their two ends within 0.008 eV of this program's on average (1.0% of their mean size), and 0.04 eV at worst."], "search": "The learned potential PET-MAD relaxed 72 starts, and then 32 changes to the lowest. Some were set aside, as it bonded to a spectator (13 starts); one of the slab's atoms left its site (4 starts). Another learned potential relaxed the lowest again. DFT relaxed 4 of the proposed structures.", "reaction": "Ti(solid) + 5 CH4(g) → Ti(cyclo[CCHCHCHCH])* + 8 H2(g)", "its_energy_eV": {"covered": {"rev-vdW-DF2": 4.71, "r²SCAN+rVV10": 5.37, "optB88-vdW": 4.67, "RPBE": 6.65, "range": "1.98 eV, 37% of their mean size (0.70 eV without RPBE)", "signs": "agree"}, "clean": {"rev-vdW-DF2": 3.95, "r²SCAN+rVV10": 4.61, "optB88-vdW": 3.93, "RPBE": 5.23}}, "rise_from_the_clean_face_eV": {"rev-vdW-DF2": 0.76, "r²SCAN+rVV10": 0.75, "optB88-vdW": 0.74, "RPBE": 1.42, "range": "0.68 eV, 74% of their mean size (0.02 eV without RPBE)", "signs": "agree"}, "in_rev-vdW-DF2": {"bonded": "Ti to 4 Si and 2 Ti; C to 1 Si", "bonded_on_the_clean_face": "Ti to 4 Si and 2 Ti; C to 1 Si", "bonds_to_the_slab_Å": {"Ti1–Si(s)": [2.62, 2.63, 2.74, 2.76], "Ti1–Ti(s)": [2.69, 3.18], "C2–Si(s)": [1.89]}, "own_bonds_Å": {"Ti1–C2": 2.22, "Ti1–C3": 2.3, "C2–C3": 1.44, "Ti1–C5": 2.4, "C3–C5": 1.41, "Ti1–C7": 2.42, "C5–C7": 1.42, "Ti1–C9": 2.33, "C2–C9": 1.43, "C7–C9": 1.42}, "bader_charge_e": -0.06, "bader_charges_e": {"Ti1": 1.2, "C2": -0.81, "C3": -0.17, "C5": -0.15, "C7": -0.14, "C9": -0.15}, "work_function_eV": {"the_layer_alone": 4.11, "with_it": 4.13}, "to_the_nearest_spectators_Å": ["H4–H(l) 2.00", "H8–H(l) 2.00", "H8–H(l) 2.31"], "structure_Å": "Ti1 0.00 0.00 0.74; C2 -0.64 1.65 2.08; C3 0.72 1.36 2.44; H4 1.56 2.01 2.21; C5 0.79 0.07 3.01; H6 1.69 -0.45 3.35; C7 -0.54 -0.45 3.06; H8 -0.80 -1.41 3.49; C9 -1.41 0.52 2.52; H10 -2.48 0.41 2.36; Ti(s) -0.19 0.42 -1.91; Ti(s) 1.90 -1.87 -0.99; Si(s) -2.27 -1.05 -0.41; Si(s) 2.24 0.68 -0.47; Si(s) -0.37 -2.51 0.11; Si(s) -0.82 2.60 0.46; H(l) 2.99 1.46 3.50; H(l) -2.78 -1.62 3.24; H(l) -1.58 -3.49 2.85"}, "notes": ["Some of the clean face's values are from a cell of another width."], "run_times": ["a search for a fragment's layers with the learned potential PET-MAD (206 atoms): 5,120 s on 16 vCPUs (AMD EPYC).", "anneals by molecular dynamics, and relaxations with a learned potential, and not DFT (140 atoms): 106 s on one shared H100.", "relaxations with a learned potential, and not DFT, 2 runs (140 to 150 atoms): 1 to 2 s each on one shared H100.", "rev-vdW-DF2 relaxation of a slab in our DFT code, 7 runs (140 to 150 atoms): 278 to 1,099 s each on 16 vCPUs (AMD EPYC, Intel Xeon).", "rev-vdW-DF2 single point on a slab in our DFT code, with a search for lower electronic states, 3 runs (140 to 150 atoms): 41 to 955 s each on 16 vCPUs (AMD EPYC, Intel Xeon).", "a search for a fragment's poses with the learned potential PET-MAD (106 atoms): 1,496 s on 16 vCPUs (Intel Xeon).", "a search for a fragment's poses among spectators with the learned potential PET-MAD (150 atoms): 660 s on 16 vCPUs (AMD EPYC).", "r²SCAN+rVV10 single point on a slab in our DFT code, with a search for lower electronic states, 2 runs (140 to 150 atoms): 176 to 244 s each on 16 vCPUs (AMD EPYC, Intel Xeon).", "optB88-vdW single point on a slab in our DFT code, with a search for lower electronic states, 2 runs (140 to 150 atoms): 55 to 63 s each on 16 vCPUs (AMD EPYC, Intel Xeon).", "RPBE single point on a slab in our DFT code, with a search for lower electronic states, 2 runs (140 to 150 atoms): 43 to 63 s each on 16 vCPUs (AMD EPYC).", "rev-vdW-DF2 force constants of an adsorbate by finite differences in our DFT code, 2 runs (150 atoms): 686 to 1,041 s each on 16 vCPUs (AMD EPYC, Intel Xeon)."]}